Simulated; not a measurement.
{"formula": "Cs3Li2PuBr9", "space_group": "P-3m1", "property": "magnetic ground state among collinear orders", "method": {"name": "r²SCAN+rVV10", "program": "dft", "known_error": "On compounds of Ce, Yb and the actinides in our tests, it told rightly whether a magnet has a net moment or is an antiferromagnet in 29 of 41, and gave moments to 30 of 43 that have no magnetic order."}, "notes": ["The moments are spins alone, and a site's is that within a sphere whose radius is about 0.4 of its atom's shortest bond.", "A label such as Br2 counts that element's sites, in the structure's order.", "The values with spin–orbit coupling rest on a further run, with no atom moved and the spins started along c. All the others leave it out. A small change in an actinide's spin doesn't show that the coupling matters little.", "A partly filled 5f shell has several states in r²SCAN, and a calculation can end in one that is up to 0.1 eV per atom above the lowest, with another gap and another ranking of the magnetic orders.", "The moments on plutonium are the spins alone, without the orbital moment, which opposes the spin and is usually as large or larger. The real moments on plutonium, and their order, may be quite different, or they may vanish.", "r²SCAN puts the filled 5f levels of plutonium too high and the empty ones too low, so the real gap may be much wider than r²SCAN's, as it was by 1.5 to 2 eV in our tests of three dioxides.", "The nearest spins form triangles, whose three spins can't all be opposed. So a non-collinear order, which this search leaves out, may be lower."], "caution": "Some of these results are doubtful; see the notes after them.", "structure": {"cell": {"a": 7.722, "c": 9.637}, "sites": [["Cs", "1a", 0, 0, 0], ["Cs", "2d", "1/3", "2/3", 0.307], ["Li", "2d", "1/3", "2/3", 0.8904], ["Pu", "1b", 0, 0, 0.5], ["Br", "3e", 0.5, 0, 0], ["Br", "6i", 0.1673, 0.8327, 0.6657]], "relaxed_in": "r²SCAN+rVV10", "starting_structure": "a calculated one from the Alexandria database"}, "values": {"magnetic_order": "antiferromagnetic", "kind_of_order_is_decided_in_this_method": true, "net_moment_μB_per_formula_unit": 0.0, "site_moments_μB": {"Pu": [4.02, -4.02], "Br2": [0.03, -0.03]}, "with_spin_orbit": {"sizes_of_spin_moments_μB": {"Pu": 3.81}}, "without_it_on_the_same_k_points": {"sizes_of_spin_moments_μB": {"Pu": 4.02}}, "list_of_orders": [{"order": "the ground state's order (spins opposed in 2/3 of the Pu–Pu pairs at 7.72 Å and none at 9.64 Å)", "energy_meV_per_magnetic_atom": -0.7}, {"order": "spins opposed in 2/3 of the Pu–Pu pairs at 7.72 Å and all at 9.64 Å", "energy_meV_per_magnetic_atom": -0.6}, {"order": "parallel spins", "energy_meV_per_magnetic_atom": 0}, {"order": "spins opposed in none of the Pu–Pu pairs at 7.72 Å and all at 9.64 Å", "energy_meV_per_magnetic_atom": 0.1}]}, "ground_state": {"method": "r²SCAN+rVV10", "program": "dft", "energy_above_hull_meV_per_atom": 17}, "notes_on_the_results": {"notes": ["By their coarse meshes of k-points, the list's energies can be several meV off.", "Spins are opposed in 2/3 of the Pu–Pu pairs at 7.72 Å and in none at 9.64 Å. The spins form alternating (100) layers, 6.7 Å apart. With its spins parallel, the net moment is 4.00 μB per formula unit, which counts the spin outside the spheres too. The spins lie 7.7 Å or more apart and hardly couple, so they would be paramagnetic at all but the lowest temperatures.", "This is the lowest state found from four collinear starts. The list's distances and energies, per Pu, are from rougher runs with fewer k-points, on the structure relaxed from parallel spins. With the full k-points, and relaxed only where that promised a gain, this state lies 1.0 meV per Pu below parallel spins. Relaxing this order promised next to no gain, so its structure is the one to which the parallel start relaxed."]}}